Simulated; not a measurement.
{"formula": "W2RhIr2B5", "space_group": "Imm2", "property": "Bader charges", "method": {"name": "r²SCAN, with Bader's analysis of the density", "program": "our DFT code", "known_error": "In our tests on over 100 crystals, our DFT code's and VASP's mean charges of an element differed by 0.01 e in the median, and by about 0.3 e at most, in perchlorates, where our DFT code's match a calculation with all the electrons."}, "notes": ["Sites are numbered by element in the order of the structure's list, and are given only where an element's atoms differ by 0.05 e or more.", "A Bader charge is not an oxidation state: in a salt it's usually smaller, and in an alloy it also counts how the atoms share the space.", "Our own script averages the atoms' charges, and gives any maximum of the density on a bond between two like atoms of a non-metal or metalloid to those atoms.", "Electrons between the atoms, as in an electride, count as an atom's unless the density has a maximum there.", "The values leave out spin–orbit coupling."], "values": {"mean_charges_e": {"W": 1.21, "Rh": -0.43, "Ir": -0.49, "B": -0.2}, "charges_of_unlike_sites_e": {"B1": 0.17, "B2": -0.3, "B3": -0.28}, "mean_basin_volumes_Å3": {"W": 12.1, "Rh": 15.0, "Ir": 16.3, "B": 6.8}}, "structure": {"cell": {"a": 2.879, "b": 15.688, "c": 4.686}, "sites": [["W", "4d", 0, 0.3488, 0], ["Rh", "2a", 0, 0, 0.499], ["Ir", "4d", 0, 0.0947, 0.0023], ["B", "2b", 0, 0.5, 0.6531], ["B", "4d", 0, 0.2207, 0.8009], ["B", "4d", 0, 0.2215, 0.2005]], "relaxed_in": "r²SCAN", "starting_structure": "a calculated one, made by putting other elements into a structure from the Materials Project or the Crystallography Open Database and relaxing it with the learned potential PET-OMat"}, "ground_state": {"method": "r²SCAN", "program": "our DFT code", "energy_above_hull_meV_per_atom": 12, "magnetic_order": "none"}, "run_times": {"this_property": ["Our DFT code, r²SCAN single point with Bader charges (10 atoms, 972 k-points): 53 s on 4 vCPUs (AMD EPYC)."]}}